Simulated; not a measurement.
{"series": "on α-cristobalite SiO₂(101) with 4.9 single silanols per nm²: first AlL₃ binds at O–H and loses L as HL; and in this step H₂O replaces the grafted group's L with OH, releasing HL", "what_changes": "the ligand L", "about": "These values are gathered from the members' own records, and the series may have further members that aren't given here. A pair of members is compared in the methods that have both. The methods disagree on it if two put it in opposite orders, each by more than any stated margin, and it's otherwise too close to tell if one is within that margin. Signs are counted likewise. A percentage is null where the mean size is within the margin. Agreement between methods doesn't show that they're right.", "quantities": [{"quantity": "the barrier from the lowest earlier minimum on the surface to the saddle, in eV", "methods_and_checks": [{"for": ["Cl"], "about": "Plane-wave PAW DFT on slabs in the DFT code, with no zero-point terms. A learned potential proposed the structures, r²SCAN+rVV10 converged them, and any other method is a single point on those. This sort of step missed our check against measurements. Against 4 measured apparent activation energies, of silanes with silica's OH and of water with Al–CH₃, with zero-point terms added, r²SCAN+rVV10 was off by 0.27 eV on average (31% of their mean size), and too low in 2. On the same structures the error was 0.26 eV (30%) in HSE06-D3(BJ), 0.28 eV (33%) in rev-vdW-DF2, 0.48 eV (56%) in RPBE. Of 5 differences over 0.3 eV between those cases, r²SCAN+rVV10 had the right sign in 3, and was off by 0.45 eV (55%) on average. One reference was measured in supercritical CO₂, and one is our slope through two measured rates. No barrier of a metal precursor, or on a nitride, was checked. As a rough test of energies, one molecule's ligand exchanges in r²SCAN+rVV10 released this share of a whole cycle's measured heat, which includes the film's condensation: 72% for Al₂O₃. RPBE has no dispersion term, so can put a state that dispersion binds, as it does a large adsorbed molecule, far too high. The methods' agreement is therefore also counted without it."}, {"for": ["Et", "Me"], "about": "Plane-wave PAW DFT on slabs in the DFT code, with no zero-point terms. A learned potential proposed the structures, r²SCAN+rVV10 converged them, and any other method is a single point on those. This sort of step missed our check against measurements. Against 4 measured apparent activation energies, of silanes with silica's OH and of water with Al–CH₃, with zero-point terms added, r²SCAN+rVV10 was off by 0.27 eV on average (31% of their mean size), and too low in 2. On the same structures the error was 0.26 eV (30%) in HSE06-D3(BJ), 0.28 eV (33%) in rev-vdW-DF2, 0.48 eV (56%) in RPBE. Of 5 differences over 0.3 eV between those cases, r²SCAN+rVV10 had the right sign in 3, and was off by 0.45 eV (55%) on average. One reference was measured in supercritical CO₂, and one is our slope through two measured rates. No barrier of a metal precursor, or on a nitride, was checked. As a rough test of energies, one molecule's ligand exchanges in r²SCAN+rVV10 released this share of a whole cycle's measured heat, which includes the film's condensation: 72% for Al₂O₃. RPBE has no dispersion term, so can put a state that dispersion binds, as it does a large adsorbed molecule, far too high. The methods' agreement is therefore also counted without it. A value “on a cluster” is a hybrid's on the slab, corrected to the named method on a cluster that is cut from it, and so isn't independent of that hybrid's."}], "members": [{"member": "Cl", "note": "Its own record lists a doubt.", "r²SCAN+rVV10": 1.11, "HSE06-D3(BJ)": 1.16, "rev-vdW-DF2": 1.11, "RPBE": 1.26, "ωB97M-V": 1.1}, {"member": "Et", "r²SCAN+rVV10": 0.68, "CCSD(T) on a cluster": 0.97, "HSE06-D3(BJ)": 0.8, "rev-vdW-DF2": 0.65, "RPBE": 0.71, "ωB97M-V": 0.94}, {"member": "Me", "note": "Its own record lists a doubt.", "r²SCAN+rVV10": 0.72, "CCSD(T) on a cluster": 1.02, "HSE06-D3(BJ)": 0.85, "rev-vdW-DF2": 0.71, "RPBE": 0.9, "ωB97M-V": 0.99}], "agreement": {"margin": 0.03, "all methods but RPBE and CCSD(T) on a cluster": {"on_each_member's_sign": {"agree": 3, "disagree": 0}, "on_each_pair's_order": {"agree": 3, "disagree": 0}}, "all methods": {"on_each_member's_sign": {"agree": 3, "disagree": 0}, "on_each_pair's_order": {"agree": 3, "disagree": 0}}, "HSE06-D3(BJ) against r²SCAN+rVV10": {"on_each_member's_sign": {"agree": 3, "disagree": 0}, "on_each_pair's_order": {"agree": 3, "disagree": 0}, "mean_difference": 0.1, "mean_absolute_difference_as_percent_of_the_mean_size": 12.0, "mean_absolute_difference_in_changes_between_members_as_percent_of_their_mean_size": 18.6}, "rev-vdW-DF2 against r²SCAN+rVV10": {"on_each_member's_sign": {"agree": 3, "disagree": 0}, "on_each_pair's_order": {"agree": 3, "disagree": 0}, "mean_difference": -0.0133, "mean_absolute_difference_as_percent_of_the_mean_size": 1.6, "mean_absolute_difference_in_changes_between_members_as_percent_of_their_mean_size": 7.0}, "ωB97M-V against r²SCAN+rVV10": {"on_each_member's_sign": {"agree": 3, "disagree": 0}, "on_each_pair's_order": {"agree": 3, "disagree": 0}, "mean_difference": 0.173, "mean_absolute_difference_as_percent_of_the_mean_size": 21.5, "mean_absolute_difference_in_changes_between_members_as_percent_of_their_mean_size": 65.1}, "RPBE against r²SCAN+rVV10": {"on_each_member's_sign": {"agree": 3, "disagree": 0}, "on_each_pair's_order": {"agree": 3, "disagree": 0}, "mean_difference": 0.12, "mean_absolute_difference_as_percent_of_the_mean_size": 14.3, "mean_absolute_difference_in_changes_between_members_as_percent_of_their_mean_size": 34.9}, "CCSD(T) on a cluster against r²SCAN+rVV10": {"on_each_member's_sign": {"agree": 2, "disagree": 0}, "on_each_pair's_order": {"agree": 1, "disagree": 0}, "mean_difference": 0.295, "mean_absolute_difference_as_percent_of_the_mean_size": 42.1, "mean_absolute_difference_in_changes_between_members_as_percent_of_their_mean_size": 25.0}}}, {"quantity": "the largest rise on the whole way from the reactants to the products, any desorption included, in eV", "methods_and_checks": [{"for": ["Cl"], "about": "Plane-wave PAW DFT on slabs in the DFT code, with no zero-point terms. A learned potential proposed the structures, r²SCAN+rVV10 converged them, and any other method is a single point on those. This sort of step missed our check against measurements. Against 4 measured apparent activation energies, of silanes with silica's OH and of water with Al–CH₃, with zero-point terms added, r²SCAN+rVV10 was off by 0.27 eV on average (31% of their mean size), and too low in 2. On the same structures the error was 0.26 eV (30%) in HSE06-D3(BJ), 0.28 eV (33%) in rev-vdW-DF2, 0.48 eV (56%) in RPBE. Of 5 differences over 0.3 eV between those cases, r²SCAN+rVV10 had the right sign in 3, and was off by 0.45 eV (55%) on average. One reference was measured in supercritical CO₂, and one is our slope through two measured rates. No barrier of a metal precursor, or on a nitride, was checked. As a rough test of energies, one molecule's ligand exchanges in r²SCAN+rVV10 released this share of a whole cycle's measured heat, which includes the film's condensation: 72% for Al₂O₃. RPBE has no dispersion term, so can put a state that dispersion binds, as it does a large adsorbed molecule, far too high. The methods' agreement is therefore also counted without it."}, {"for": ["Et", "Me"], "about": "Plane-wave PAW DFT on slabs in the DFT code, with no zero-point terms. A learned potential proposed the structures, r²SCAN+rVV10 converged them, and any other method is a single point on those. This sort of step missed our check against measurements. Against 4 measured apparent activation energies, of silanes with silica's OH and of water with Al–CH₃, with zero-point terms added, r²SCAN+rVV10 was off by 0.27 eV on average (31% of their mean size), and too low in 2. On the same structures the error was 0.26 eV (30%) in HSE06-D3(BJ), 0.28 eV (33%) in rev-vdW-DF2, 0.48 eV (56%) in RPBE. Of 5 differences over 0.3 eV between those cases, r²SCAN+rVV10 had the right sign in 3, and was off by 0.45 eV (55%) on average. One reference was measured in supercritical CO₂, and one is our slope through two measured rates. No barrier of a metal precursor, or on a nitride, was checked. As a rough test of energies, one molecule's ligand exchanges in r²SCAN+rVV10 released this share of a whole cycle's measured heat, which includes the film's condensation: 72% for Al₂O₃. RPBE has no dispersion term, so can put a state that dispersion binds, as it does a large adsorbed molecule, far too high. The methods' agreement is therefore also counted without it. A value “on a cluster” is a hybrid's on the slab, corrected to the named method on a cluster that is cut from it, and so isn't independent of that hybrid's."}], "members": [{"member": "Cl", "note": "Its own record lists a doubt.", "r²SCAN+rVV10": 1.23, "HSE06-D3(BJ)": 1.25, "rev-vdW-DF2": 1.14, "RPBE": 1.26, "ωB97M-V": 1.11}, {"member": "Et", "r²SCAN+rVV10": 0.68, "CCSD(T) on a cluster": 0.97, "HSE06-D3(BJ)": 0.8, "rev-vdW-DF2": 0.65, "RPBE": 0.71, "ωB97M-V": 0.94}, {"member": "Me", "note": "Its own record lists a doubt.", "r²SCAN+rVV10": 0.72, "CCSD(T) on a cluster": 1.02, "HSE06-D3(BJ)": 0.85, "rev-vdW-DF2": 0.71, "RPBE": 0.9, "ωB97M-V": 0.99}], "agreement": {"margin": 0.03, "all methods but RPBE and CCSD(T) on a cluster": {"on_each_member's_sign": {"agree": 3, "disagree": 0}, "on_each_pair's_order": {"agree": 3, "disagree": 0}}, "all methods": {"on_each_member's_sign": {"agree": 3, "disagree": 0}, "on_each_pair's_order": {"agree": 3, "disagree": 0}}, "HSE06-D3(BJ) against r²SCAN+rVV10": {"on_each_member's_sign": {"agree": 3, "disagree": 0}, "on_each_pair's_order": {"agree": 3, "disagree": 0}, "mean_difference": 0.09, "mean_absolute_difference_as_percent_of_the_mean_size": 10.3, "mean_absolute_difference_in_changes_between_members_as_percent_of_their_mean_size": 20.0}, "rev-vdW-DF2 against r²SCAN+rVV10": {"on_each_member's_sign": {"agree": 3, "disagree": 0}, "on_each_pair's_order": {"agree": 3, "disagree": 0}, "mean_difference": -0.0433, "mean_absolute_difference_as_percent_of_the_mean_size": 4.9, "mean_absolute_difference_in_changes_between_members_as_percent_of_their_mean_size": 14.5}, "ωB97M-V against r²SCAN+rVV10": {"on_each_member's_sign": {"agree": 3, "disagree": 0}, "on_each_pair's_order": {"agree": 3, "disagree": 0}, "mean_difference": 0.137, "mean_absolute_difference_as_percent_of_the_mean_size": 24.7, "mean_absolute_difference_in_changes_between_members_as_percent_of_their_mean_size": 70.9}, "RPBE against r²SCAN+rVV10": {"on_each_member's_sign": {"agree": 3, "disagree": 0}, "on_each_pair's_order": {"agree": 3, "disagree": 0}, "mean_difference": 0.08, "mean_absolute_difference_as_percent_of_the_mean_size": 9.1, "mean_absolute_difference_in_changes_between_members_as_percent_of_their_mean_size": 27.3}, "CCSD(T) on a cluster against r²SCAN+rVV10": {"on_each_member's_sign": {"agree": 2, "disagree": 0}, "on_each_pair's_order": {"agree": 1, "disagree": 0}, "mean_difference": 0.295, "mean_absolute_difference_as_percent_of_the_mean_size": 42.1, "mean_absolute_difference_in_changes_between_members_as_percent_of_their_mean_size": 25.0}}}, {"quantity": "the saddle's energy from the gas, in eV", "methods_and_checks": [{"for": ["Cl"], "about": "Plane-wave PAW DFT on slabs in the DFT code, with no zero-point terms. A learned potential proposed the structures, r²SCAN+rVV10 converged them, and any other method is a single point on those. This sort of step missed our check against measurements. Against 4 measured apparent activation energies, of silanes with silica's OH and of water with Al–CH₃, with zero-point terms added, r²SCAN+rVV10 was off by 0.27 eV on average (31% of their mean size), and too low in 2. On the same structures the error was 0.26 eV (30%) in HSE06-D3(BJ), 0.28 eV (33%) in rev-vdW-DF2, 0.48 eV (56%) in RPBE. Of 5 differences over 0.3 eV between those cases, r²SCAN+rVV10 had the right sign in 3, and was off by 0.45 eV (55%) on average. One reference was measured in supercritical CO₂, and one is our slope through two measured rates. No barrier of a metal precursor, or on a nitride, was checked. As a rough test of energies, one molecule's ligand exchanges in r²SCAN+rVV10 released this share of a whole cycle's measured heat, which includes the film's condensation: 72% for Al₂O₃. RPBE has no dispersion term, so can put a state that dispersion binds, as it does a large adsorbed molecule, far too high. The methods' agreement is therefore also counted without it."}, {"for": ["Et", "Me"], "about": "Plane-wave PAW DFT on slabs in the DFT code, with no zero-point terms. A learned potential proposed the structures, r²SCAN+rVV10 converged them, and any other method is a single point on those. This sort of step missed our check against measurements. Against 4 measured apparent activation energies, of silanes with silica's OH and of water with Al–CH₃, with zero-point terms added, r²SCAN+rVV10 was off by 0.27 eV on average (31% of their mean size), and too low in 2. On the same structures the error was 0.26 eV (30%) in HSE06-D3(BJ), 0.28 eV (33%) in rev-vdW-DF2, 0.48 eV (56%) in RPBE. Of 5 differences over 0.3 eV between those cases, r²SCAN+rVV10 had the right sign in 3, and was off by 0.45 eV (55%) on average. One reference was measured in supercritical CO₂, and one is our slope through two measured rates. No barrier of a metal precursor, or on a nitride, was checked. As a rough test of energies, one molecule's ligand exchanges in r²SCAN+rVV10 released this share of a whole cycle's measured heat, which includes the film's condensation: 72% for Al₂O₃. RPBE has no dispersion term, so can put a state that dispersion binds, as it does a large adsorbed molecule, far too high. The methods' agreement is therefore also counted without it. A value “on a cluster” is a hybrid's on the slab, corrected to the named method on a cluster that is cut from it, and so isn't independent of that hybrid's."}], "members": [{"member": "Cl", "note": "Its own record lists a doubt.", "r²SCAN+rVV10": 0.1, "HSE06-D3(BJ)": 0.21, "rev-vdW-DF2": 0.16, "RPBE": 0.66, "ωB97M-V": 0.21}, {"member": "Et", "r²SCAN+rVV10": -0.34, "CCSD(T) on a cluster": 0.02, "HSE06-D3(BJ)": -0.21, "rev-vdW-DF2": -0.27, "RPBE": 0.07, "ωB97M-V": -0.01}, {"member": "Me", "note": "Its own record lists a doubt.", "r²SCAN+rVV10": -0.22, "CCSD(T) on a cluster": 0.13, "HSE06-D3(BJ)": -0.1, "rev-vdW-DF2": -0.18, "RPBE": 0.17, "ωB97M-V": 0.1}], "agreement": {"margin": 0.03, "all methods but RPBE and CCSD(T) on a cluster": {"on_each_member's_sign": {"agree": 1, "disagree": 1, "too_close_to_tell": 1}, "on_each_pair's_order": {"agree": 3, "disagree": 0}}, "all methods": {"on_each_member's_sign": {"agree": 1, "disagree": 2}, "on_each_pair's_order": {"agree": 3, "disagree": 0}}, "HSE06-D3(BJ) against r²SCAN+rVV10": {"on_each_member's_sign": {"agree": 3, "disagree": 0}, "on_each_pair's_order": {"agree": 3, "disagree": 0}, "mean_difference": 0.12, "mean_absolute_difference_as_percent_of_the_mean_size": 54.5, "mean_absolute_difference_in_changes_between_members_as_percent_of_their_mean_size": 4.5}, "rev-vdW-DF2 against r²SCAN+rVV10": {"on_each_member's_sign": {"agree": 3, "disagree": 0}, "on_each_pair's_order": {"agree": 3, "disagree": 0}, "mean_difference": 0.0567, "mean_absolute_difference_as_percent_of_the_mean_size": 25.8, "mean_absolute_difference_in_changes_between_members_as_percent_of_their_mean_size": 6.8}, "ωB97M-V against r²SCAN+rVV10": {"on_each_member's_sign": {"agree": 1, "disagree": 1, "too_close_to_tell": 1}, "on_each_pair's_order": {"agree": 3, "disagree": 0}, "mean_difference": 0.253, "mean_absolute_difference_as_percent_of_the_mean_size": 115.2, "mean_absolute_difference_in_changes_between_members_as_percent_of_their_mean_size": 50.0}, "RPBE against r²SCAN+rVV10": {"on_each_member's_sign": {"agree": 1, "disagree": 2}, "on_each_pair's_order": {"agree": 3, "disagree": 0}, "mean_difference": 0.453, "mean_absolute_difference_as_percent_of_the_mean_size": 206.1, "mean_absolute_difference_in_changes_between_members_as_percent_of_their_mean_size": 38.6}, "CCSD(T) on a cluster against r²SCAN+rVV10": {"on_each_member's_sign": {"agree": 0, "disagree": 1, "too_close_to_tell": 1}, "on_each_pair's_order": {"agree": 1, "disagree": 0}, "mean_difference": 0.355, "mean_absolute_difference_as_percent_of_the_mean_size": 126.8, "mean_absolute_difference_in_changes_between_members_as_percent_of_their_mean_size": 8.3}}}, {"quantity": "the adsorption energy, in eV", "methods_and_checks": [{"for": ["Cl"], "about": "Plane-wave PAW DFT on slabs in the DFT code, with no zero-point terms. A learned potential proposed the structures, r²SCAN+rVV10 converged them, and any other method is a single point on those. This sort of step missed our check against measurements. Against 4 measured apparent activation energies, of silanes with silica's OH and of water with Al–CH₃, with zero-point terms added, r²SCAN+rVV10 was off by 0.27 eV on average (31% of their mean size), and too low in 2. On the same structures the error was 0.26 eV (30%) in HSE06-D3(BJ), 0.28 eV (33%) in rev-vdW-DF2, 0.48 eV (56%) in RPBE. Of 5 differences over 0.3 eV between those cases, r²SCAN+rVV10 had the right sign in 3, and was off by 0.45 eV (55%) on average. One reference was measured in supercritical CO₂, and one is our slope through two measured rates. No barrier of a metal precursor, or on a nitride, was checked. As a rough test of energies, one molecule's ligand exchanges in r²SCAN+rVV10 released this share of a whole cycle's measured heat, which includes the film's condensation: 72% for Al₂O₃. RPBE has no dispersion term, so can put a state that dispersion binds, as it does a large adsorbed molecule, far too high. The methods' agreement is therefore also counted without it."}, {"for": ["Et", "Me"], "about": "Plane-wave PAW DFT on slabs in the DFT code, with no zero-point terms. A learned potential proposed the structures, r²SCAN+rVV10 converged them, and any other method is a single point on those. This sort of step missed our check against measurements. Against 4 measured apparent activation energies, of silanes with silica's OH and of water with Al–CH₃, with zero-point terms added, r²SCAN+rVV10 was off by 0.27 eV on average (31% of their mean size), and too low in 2. On the same structures the error was 0.26 eV (30%) in HSE06-D3(BJ), 0.28 eV (33%) in rev-vdW-DF2, 0.48 eV (56%) in RPBE. Of 5 differences over 0.3 eV between those cases, r²SCAN+rVV10 had the right sign in 3, and was off by 0.45 eV (55%) on average. One reference was measured in supercritical CO₂, and one is our slope through two measured rates. No barrier of a metal precursor, or on a nitride, was checked. As a rough test of energies, one molecule's ligand exchanges in r²SCAN+rVV10 released this share of a whole cycle's measured heat, which includes the film's condensation: 72% for Al₂O₃. RPBE has no dispersion term, so can put a state that dispersion binds, as it does a large adsorbed molecule, far too high. The methods' agreement is therefore also counted without it. A value “on a cluster” is a hybrid's on the slab, corrected to the named method on a cluster that is cut from it, and so isn't independent of that hybrid's."}], "members": [{"member": "Cl", "note": "Its own record lists a doubt.", "r²SCAN+rVV10": -1.01, "HSE06-D3(BJ)": -0.96, "rev-vdW-DF2": -0.95, "RPBE": -0.59, "ωB97M-V": -0.89}, {"member": "Et", "note": "In its adsorbed state a bond of the surface's own has already changed.", "r²SCAN+rVV10": -1.02, "CCSD(T) on a cluster": -0.95, "HSE06-D3(BJ)": -1.01, "rev-vdW-DF2": -0.92, "RPBE": -0.63, "ωB97M-V": -0.94}, {"member": "Me", "note": "Its own record lists a doubt. In its adsorbed state a bond of the surface's own has already changed.", "r²SCAN+rVV10": -0.94, "CCSD(T) on a cluster": -0.89, "HSE06-D3(BJ)": -0.95, "rev-vdW-DF2": -0.89, "RPBE": -0.72, "ωB97M-V": -0.89}], "agreement": {"margin": 0.03, "all methods but RPBE and CCSD(T) on a cluster": {"on_each_member's_sign": {"agree": 3, "disagree": 0}, "on_each_pair's_order": {"agree": 0, "disagree": 0, "too_close_to_tell": 3}}, "all methods": {"on_each_member's_sign": {"agree": 3, "disagree": 0}, "on_each_pair's_order": {"agree": 0, "disagree": 2, "too_close_to_tell": 1}}, "HSE06-D3(BJ) against r²SCAN+rVV10": {"on_each_member's_sign": {"agree": 3, "disagree": 0}, "on_each_pair's_order": {"agree": 1, "disagree": 0, "too_close_to_tell": 2}, "mean_difference": 0.0167, "mean_absolute_difference_as_percent_of_the_mean_size": 2.4, "mean_absolute_difference_in_changes_between_members_as_percent_of_their_mean_size": 75.0}, "rev-vdW-DF2 against r²SCAN+rVV10": {"on_each_member's_sign": {"agree": 3, "disagree": 0}, "on_each_pair's_order": {"agree": 1, "disagree": 0, "too_close_to_tell": 2}, "mean_difference": 0.07, "mean_absolute_difference_as_percent_of_the_mean_size": 7.1, "mean_absolute_difference_in_changes_between_members_as_percent_of_their_mean_size": 62.5}, "ωB97M-V against r²SCAN+rVV10": {"on_each_member's_sign": {"agree": 3, "disagree": 0}, "on_each_pair's_order": {"agree": 1, "disagree": 0, "too_close_to_tell": 2}, "mean_difference": 0.0833, "mean_absolute_difference_as_percent_of_the_mean_size": 8.4, "mean_absolute_difference_in_changes_between_members_as_percent_of_their_mean_size": 87.5}, "RPBE against r²SCAN+rVV10": {"on_each_member's_sign": {"agree": 3, "disagree": 0}, "on_each_pair's_order": {"agree": 0, "disagree": 2, "too_close_to_tell": 1}, "mean_difference": 0.343, "mean_absolute_difference_as_percent_of_the_mean_size": 34.7, "mean_absolute_difference_in_changes_between_members_as_percent_of_their_mean_size": 250.0}, "CCSD(T) on a cluster against r²SCAN+rVV10": {"on_each_member's_sign": {"agree": 2, "disagree": 0}, "on_each_pair's_order": {"agree": 1, "disagree": 0}, "mean_difference": 0.06, "mean_absolute_difference_as_percent_of_the_mean_size": 6.1, "mean_absolute_difference_in_changes_between_members_as_percent_of_their_mean_size": 25.0}}}, {"quantity": "the reaction energy, in eV", "methods_and_checks": [{"for": ["Cl"], "about": "Plane-wave PAW DFT on slabs in the DFT code, with no zero-point terms. A learned potential proposed the structures, r²SCAN+rVV10 converged them, and any other method is a single point on those. This sort of step missed our check against measurements. Against 4 measured apparent activation energies, of silanes with silica's OH and of water with Al–CH₃, with zero-point terms added, r²SCAN+rVV10 was off by 0.27 eV on average (31% of their mean size), and too low in 2. On the same structures the error was 0.26 eV (30%) in HSE06-D3(BJ), 0.28 eV (33%) in rev-vdW-DF2, 0.48 eV (56%) in RPBE. Of 5 differences over 0.3 eV between those cases, r²SCAN+rVV10 had the right sign in 3, and was off by 0.45 eV (55%) on average. One reference was measured in supercritical CO₂, and one is our slope through two measured rates. No barrier of a metal precursor, or on a nitride, was checked. As a rough test of energies, one molecule's ligand exchanges in r²SCAN+rVV10 released this share of a whole cycle's measured heat, which includes the film's condensation: 72% for Al₂O₃. RPBE has no dispersion term, so can put a state that dispersion binds, as it does a large adsorbed molecule, far too high. The methods' agreement is therefore also counted without it."}, {"for": ["Et", "Me"], "about": "Plane-wave PAW DFT on slabs in the DFT code, with no zero-point terms. A learned potential proposed the structures, r²SCAN+rVV10 converged them, and any other method is a single point on those. This sort of step missed our check against measurements. Against 4 measured apparent activation energies, of silanes with silica's OH and of water with Al–CH₃, with zero-point terms added, r²SCAN+rVV10 was off by 0.27 eV on average (31% of their mean size), and too low in 2. On the same structures the error was 0.26 eV (30%) in HSE06-D3(BJ), 0.28 eV (33%) in rev-vdW-DF2, 0.48 eV (56%) in RPBE. Of 5 differences over 0.3 eV between those cases, r²SCAN+rVV10 had the right sign in 3, and was off by 0.45 eV (55%) on average. One reference was measured in supercritical CO₂, and one is our slope through two measured rates. No barrier of a metal precursor, or on a nitride, was checked. As a rough test of energies, one molecule's ligand exchanges in r²SCAN+rVV10 released this share of a whole cycle's measured heat, which includes the film's condensation: 72% for Al₂O₃. RPBE has no dispersion term, so can put a state that dispersion binds, as it does a large adsorbed molecule, far too high. The methods' agreement is therefore also counted without it. A value “on a cluster” is a hybrid's on the slab, corrected to the named method on a cluster that is cut from it, and so isn't independent of that hybrid's."}], "members": [{"member": "Cl", "note": "Its own record lists a doubt.", "r²SCAN+rVV10": 0.12, "HSE06-D3(BJ)": 0.19, "rev-vdW-DF2": 0.1, "RPBE": 0.1, "ωB97M-V": 0.13}, {"member": "Et", "r²SCAN+rVV10": -1.98, "HSE06-D3(BJ)": -1.86, "rev-vdW-DF2": -1.91, "RPBE": -2.0, "ωB97M-V": -1.89}, {"member": "Me", "note": "Its own record lists a doubt.", "r²SCAN+rVV10": -1.9, "HSE06-D3(BJ)": -1.78, "rev-vdW-DF2": -1.85, "RPBE": -1.82, "ωB97M-V": -1.82}], "agreement": {"margin": 0.03, "all methods but RPBE": {"on_each_member's_sign": {"agree": 3, "disagree": 0}, "on_each_pair's_order": {"agree": 3, "disagree": 0}}, "all methods": {"on_each_member's_sign": {"agree": 3, "disagree": 0}, "on_each_pair's_order": {"agree": 3, "disagree": 0}}, "HSE06-D3(BJ) against r²SCAN+rVV10": {"on_each_member's_sign": {"agree": 3, "disagree": 0}, "on_each_pair's_order": {"agree": 3, "disagree": 0}, "mean_difference": 0.103, "mean_absolute_difference_as_percent_of_the_mean_size": 7.7, "mean_absolute_difference_in_changes_between_members_as_percent_of_their_mean_size": 2.4}, "rev-vdW-DF2 against r²SCAN+rVV10": {"on_each_member's_sign": {"agree": 3, "disagree": 0}, "on_each_pair's_order": {"agree": 3, "disagree": 0}, "mean_difference": 0.0333, "mean_absolute_difference_as_percent_of_the_mean_size": 3.5, "mean_absolute_difference_in_changes_between_members_as_percent_of_their_mean_size": 4.3}, "ωB97M-V against r²SCAN+rVV10": {"on_each_member's_sign": {"agree": 3, "disagree": 0}, "on_each_pair's_order": {"agree": 3, "disagree": 0}, "mean_difference": 0.06, "mean_absolute_difference_as_percent_of_the_mean_size": 4.5, "mean_absolute_difference_in_changes_between_members_as_percent_of_their_mean_size": 3.8}, "RPBE against r²SCAN+rVV10": {"on_each_member's_sign": {"agree": 3, "disagree": 0}, "on_each_pair's_order": {"agree": 3, "disagree": 0}, "mean_difference": 0.0133, "mean_absolute_difference_as_percent_of_the_mean_size": 3.0, "mean_absolute_difference_in_changes_between_members_as_percent_of_their_mean_size": 4.8}}}]}